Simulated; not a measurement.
{"material": "amorphous Hf₀.₇Sn₀.₃O₂ on 4H-SiC", "family": "amorphous insulators on GaN and silicon carbide", "design": {"channel": "4H-SiC", "host": "Hf", "guest": "Sn", "share": 0.3, "nitrogen": 0}, "what": "one periodic stack of amorphous Hf₀.₇Sn₀.₃O₂ and 4H-SiC(0001), with two interfaces", "formula": "Hf23Sn10C120H24O78Si120", "method": "Quenched from the melt with the learned potential PET-MAD, and partly relaxed in r²SCAN with the channel's inner planes held. The barriers use this stack's line-up, HSE06 edges for the channel, and dielectric-dependent PBE0 edges for the vibrating glass. The channel is two mirrored halves, whose backs are capped with hydrogen and face each other across a gap.", "check_against_measurements": {"summary": "Barriers for holes were compared with 18 photoemission values from three groups, mostly of simple oxides on GaN. A change of insulator within one group's values was 0.63 eV off, against 1.03 eV for predicting no change, but among the metal oxides alone it was hardly better than predicting no change. Barriers for electrons failed the same check (1.6 eV off, no better than no change), and oxynitrides, the interface's own dipole and the other properties are unchecked.", "properties": {"barrier for holes": {"bar": "missed, with an error in a change of 0.63 eV, where 0.5 was allowed and predicting no change gives 1.03", "least_change_taken_as_resolved": "0.65 eV"}}, "failed": {"barrier for electrons": "an error in a change of 1.63 eV, against a bar of 0.50 and 1.60 for predicting no change"}}, "known_limit": "Against 12 measured cases on GaN and SiC, ten of this method's conduction edges were within about 0.8 eV, as often high as low. MgO's was about 3 eV too low, and that of an oxide of Al and Ti 1.5 eV too high. So a change in the barrier for electrons between insulators was no better than predicting none.", "caveats": ["By our own rule, a cell is partly crystallised if its cations' strongest Bragg peak is over half a perfect crystal's. Glassy ones have 0.15 to 0.4 of it, and some lie between.", "The hybrid's gaps of these glasses can miss those of real films by about 2 eV either way. Silica's is 9.9 eV against a measured 8.9 (Afanas'ev and Stesmans, 2000), and MgO's barriers on GaN are 2.3 eV for holes and 0.1 for electrons, against a measured 1.2 and 2.8 (Supardan and colleagues, 2019)."], "against_photoemission": "This very pair wasn't compared. In the check's HfO₂ on 4H-SiC, the insulator's conduction edge over the channel's valence edge is 0.23 eV above one group's measured value, and the barrier for holes is 0.57 eV above one group's measured value. This design may miss by another amount.", "quench_ps": 13.8, "partly_crystallised": false, "strongest_bragg_peak_of_the_cations": 0.299, "barriers_ev": {"electrons": -0.359, "holes": 2.191}, "r2scan_gap_at_one_k_point_ev": 1.424, "largest_force_left_ev_angstrom": 0.259, "structure_from_learned_potential": {"lattice_angstrom": [[9.228, 5.328, 0.0], [-9.228, 5.328, 0.0], [0.0, 0.0, 44.295]], "sites_fractional": [["Si", 0.0027, 0.5044, 0.6173], ["Si", 0.1678, 0.8331, 0.6188], ["Si", 0.0014, 0.9977, 0.6202], ["Si", 0.1642, 0.3316, 0.6196], ["Si", 0.3313, 0.6667, 0.6168], ["Si", 0.3328, 0.1685, 0.619], ["Si", 0.4962, 0.4972, 0.6184], ["Si", 0.6637, 0.8292, 0.6202], ["Si", 0.502, 0.0023, 0.6203], ["Si", 0.6645, 0.3333, 0.618], ["Si", 0.8317, 0.6667, 0.6197], ["Si", 0.831, 0.1668, 0.6189], ["C", 0.1666, 0.6694, 0.6027], ["C", 0.3341, 0.0008, 0.6054], ["C", 0.1645, 0.166, 0.6048], ["C", 0.3302, 0.4976, 0.6041], ["C", 0.5012, 0.8352, 0.6048], ["C", 0.4984, 0.3333, 0.6036], ["C", 0.6646, 0.6646, 0.6048], ["C", 0.8325, 0.9986, 0.6062], ["C", 0.6663, 0.1666, 0.6041], ["C", 0.8329, 0.5014, 0.6046], ["C", 0.9999, 0.832, 0.6047], ["C", 0.9987, 0.3329, 0.6046], ["Si", 0.1665, 0.6675, 0.5612], ["Si", 0.3335, 0.0, 0.5625], ["Si", 0.166, 0.1665, 0.5624], ["Si", 0.3325, 0.499, 0.5619], ["Si", 0.5007, 0.8342, 0.5623], ["Si", 0.4996, 0.3334, 0.5618], ["Si", 0.6663, 0.6663, 0.5623], ["Si", 0.8331, 0.9996, 0.5628], ["Si", 0.6664, 0.1663, 0.562], ["Si", 0.8331, 0.5006, 0.5621], ["Si", 1.0, 0.833, 0.5623], ["Si", 0.9998, 0.333, 0.562], ["C", 0.1667, 0.5, 0.5477], ["C", 0.3333, 0.8333, 0.5477], ["C", 0.1667, 1.0, 0.5477], ["C", 0.3333, 0.3333, 0.5477], ["C", 0.5, 0.6667, 0.5477], ["C", 0.5, 0.1667, 0.5477], ["C", 0.6667, 0.5, 0.5477], ["C", 0.8333, 0.8333, 0.5477], ["C", 0.6667, 1.0, 0.5477], ["C", 0.8333, 0.3333, 0.5477], ["C", 0.0, 0.6667, 0.5477], ["C", 0.0, 0.1667, 0.5477], ["Si", 0.1667, 0.5, 0.505], ["Si", 0.3333, 0.8333, 0.505], ["Si", 0.1667, 1.0, 0.505], ["Si", 0.3333, 0.3333, 0.505], ["Si", 0.5, 0.6667, 0.505], ["Si", 0.5, 0.1667, 0.505], ["Si", 0.6667, 0.5, 0.505], ["Si", 0.8333, 0.8333, 0.505], ["Si", 0.6667, 1.0, 0.505], ["Si", 0.8333, 0.3333, 0.505], ["Si", 0.0, 0.6667, 0.505], ["Si", 0.0, 0.1667, 0.505], ["C", 0.1667, 0.6667, 0.4907], ["C", 0.3333, 0.0, 0.4907], ["C", 0.1667, 0.1667, 0.4907], ["C", 0.3333, 0.5, 0.4907], ["C", 0.5, 0.8333, 0.4907], ["C", 0.5, 0.3333, 0.4907], ["C", 0.6667, 0.6667, 0.4907], ["C", 0.8333, 0.0, 0.4907], ["C", 0.6667, 0.1667, 0.4907], ["C", 0.8333, 0.5, 0.4907], ["C", 0.0, 0.8333, 0.4907], ["C", 0.0, 0.3333, 0.4907], ["Si", 0.1667, 0.6667, 0.4481], ["Si", 0.3333, 0.0, 0.4481], ["Si", 0.1667, 0.1667, 0.4481], ["Si", 0.3333, 0.5, 0.4481], ["Si", 0.5, 0.8333, 0.4481], ["Si", 0.5, 0.3333, 0.4481], ["Si", 0.6667, 0.6667, 0.4481], ["Si", 0.8333, 0.0, 0.4481], ["Si", 0.6667, 0.1667, 0.4481], ["Si", 0.8333, 0.5, 0.4481], ["Si", 0.0, 0.8333, 0.4481], ["Si", 0.0, 0.3333, 0.4481], ["C", 1.0, 0.5, 0.4341], ["C", 0.1667, 0.8333, 0.4341], ["C", 0.0, 0.0, 0.4341], ["C", 0.1667, 0.3333, 0.4341], ["C", 0.3333, 0.6667, 0.4341], ["C", 0.3333, 0.1667, 0.4341], ["C", 0.5, 0.5, 0.4341], ["C", 0.6667, 0.8333, 0.4341], ["C", 0.5, 1.0, 0.4341], ["C", 0.6667, 0.3333, 0.4341], ["C", 0.8333, 0.6667, 0.4341], ["C", 0.8333, 0.1667, 0.4341], ["Si", 1.0, 0.5, 0.3913], ["Si", 0.1667, 0.8333, 0.3913], ["Si", 0.0, 0.0, 0.3913], ["Si", 0.1667, 0.3333, 0.3913], ["Si", 0.3333, 0.6667, 0.3913], ["Si", 0.3333, 0.1667, 0.3913], ["Si", 0.5, 0.5, 0.3913], ["Si", 0.6667, 0.8333, 0.3913], ["Si", 0.5, 1.0, 0.3913], ["Si", 0.6667, 0.3333, 0.3913], ["Si", 0.8333, 0.6667, 0.3913], ["Si", 0.8333, 0.1667, 0.3913], ["C", 0.1667, 0.6667, 0.3771], ["C", 0.3333, 0.0, 0.3771], ["C", 0.1667, 0.1667, 0.3771], ["C", 0.3333, 0.5, 0.3771], ["C", 0.5, 0.8333, 0.3771], ["C", 0.5, 0.3333, 0.3771], ["C", 0.6667, 0.6667, 0.3771], ["C", 0.8333, 0.0, 0.3771], ["C", 0.6667, 0.1667, 0.3771], ["C", 0.8333, 0.5, 0.3771], ["C", 0.0, 0.8333, 0.3771], ["C", 0.0, 0.3333, 0.3771], ["H", 0.1667, 0.6667, 0.3529], ["H", 0.3333, 0.0, 0.3529], ["H", 0.1667, 0.1667, 0.3529], ["H", 0.3333, 0.5, 0.3529], ["H", 0.5, 0.8333, 0.3529], ["H", 0.5, 0.3333, 0.3529], ["H", 0.6667, 0.6667, 0.3529], ["H", 0.8333, 0.0, 0.3529], ["H", 0.6667, 0.1667, 0.3529], ["H", 0.8333, 0.5, 0.3529], ["H", 0.0, 0.8333, 0.3529], ["H", 0.0, 0.3333, 0.3529], ["Si", 0.0033, 0.504, 0.9991], ["Si", 0.1657, 0.8349, 0.9981], ["Si", 0.0052, 0.0063, 0.0012], ["Si", 0.1678, 0.3392, 0.9988], ["Si", 0.3353, 0.6703, 0.9996], ["Si", 0.337, 0.1733, 0.9986], ["Si", 0.5032, 0.5048, 0.0002], ["Si", 0.6703, 0.8392, 0.0015], ["Si", 0.5024, 0.0005, 0.9982], ["Si", 0.6662, 0.3359, 0.0001], ["Si", 0.8358, 0.6759, 0.9999], ["Si", 0.8352, 0.1703, 0.0005], ["C", 0.1686, 0.6699, 0.0138], ["C", 0.3348, 0.0021, 0.012], ["C", 0.1709, 0.1738, 0.0139], ["C", 0.3353, 0.504, 0.0139], ["C", 0.5011, 0.8359, 0.0142], ["C", 0.5024, 0.3377, 0.0148], ["C", 0.6689, 0.6717, 0.0146], ["C", 0.8362, 0.0045, 0.0151], ["C", 0.666, 0.1684, 0.0141], ["C", 0.8353, 0.5048, 0.0128], ["C", 0.0032, 0.8376, 0.0148], ["C", 0.0012, 0.3374, 0.0141], ["Si", 0.167, 0.6672, 0.0564], ["Si", 0.3335, 0.0003, 0.0556], ["Si", 0.1678, 0.1684, 0.0564], ["Si", 0.3334, 0.5005, 0.0565], ["Si", 0.4998, 0.8338, 0.0567], ["Si", 0.5002, 0.3338, 0.0568], ["Si", 0.6671, 0.6674, 0.057], ["Si", 0.8338, 0.0008, 0.0571], ["Si", 0.666, 0.1667, 0.0565], ["Si", 0.8338, 0.5009, 0.0562], ["Si", 0.0009, 0.8339, 0.0568], ["Si", 0.0004, 0.3342, 0.0566], ["C", 0.1667, 0.5, 0.0709], ["C", 0.3333, 0.8333, 0.0709], ["C", 0.1667, 1.0, 0.0709], ["C", 0.3333, 0.3333, 0.0709], ["C", 0.5, 0.6667, 0.0709], ["C", 0.5, 0.1667, 0.0709], ["C", 0.6667, 0.5, 0.0709], ["C", 0.8333, 0.8333, 0.0709], ["C", 0.6667, 1.0, 0.0709], ["C", 0.8333, 0.3333, 0.0709], ["C", 0.0, 0.6667, 0.0709], ["C", 0.0, 0.1667, 0.0709], ["Si", 0.1667, 0.5, 0.1137], ["Si", 0.3333, 0.8333, 0.1137], ["Si", 0.1667, 1.0, 0.1137], ["Si", 0.3333, 0.3333, 0.1137], ["Si", 0.5, 0.6667, 0.1137], ["Si", 0.5, 0.1667, 0.1137], ["Si", 0.6667, 0.5, 0.1137], ["Si", 0.8333, 0.8333, 0.1137], ["Si", 0.6667, 1.0, 0.1137], ["Si", 0.8333, 0.3333, 0.1137], ["Si", 0.0, 0.6667, 0.1137], ["Si", 0.0, 0.1667, 0.1137], ["C", 0.1667, 0.6667, 0.1279], ["C", 0.3333, 0.0, 0.1279], ["C", 0.1667, 0.1667, 0.1279], ["C", 0.3333, 0.5, 0.1279], ["C", 0.5, 0.8333, 0.1279], ["C", 0.5, 0.3333, 0.1279], ["C", 0.6667, 0.6667, 0.1279], ["C", 0.8333, 0.0, 0.1279], ["C", 0.6667, 0.1667, 0.1279], ["C", 0.8333, 0.5, 0.1279], ["C", 0.0, 0.8333, 0.1279], ["C", 0.0, 0.3333, 0.1279], ["Si", 0.1667, 0.6667, 0.1705], ["Si", 0.3333, 0.0, 0.1705], ["Si", 0.1667, 0.1667, 0.1705], ["Si", 0.3333, 0.5, 0.1705], ["Si", 0.5, 0.8333, 0.1705], ["Si", 0.5, 0.3333, 0.1705], ["Si", 0.6667, 0.6667, 0.1705], ["Si", 0.8333, 0.0, 0.1705], ["Si", 0.6667, 0.1667, 0.1705], ["Si", 0.8333, 0.5, 0.1705], ["Si", 0.0, 0.8333, 0.1705], ["Si", 0.0, 0.3333, 0.1705], ["C", 1.0, 0.5, 0.1846], ["C", 0.1667, 0.8333, 0.1846], ["C", 0.0, 0.0, 0.1846], ["C", 0.1667, 0.3333, 0.1846], ["C", 0.3333, 0.6667, 0.1846], ["C", 0.3333, 0.1667, 0.1846], ["C", 0.5, 0.5, 0.1846], ["C", 0.6667, 0.8333, 0.1846], ["C", 0.5, 1.0, 0.1846], ["C", 0.6667, 0.3333, 0.1846], ["C", 0.8333, 0.6667, 0.1846], ["C", 0.8333, 0.1667, 0.1846], ["Si", 1.0, 0.5, 0.2274], ["Si", 0.1667, 0.8333, 0.2274], ["Si", 0.0, 0.0, 0.2274], ["Si", 0.1667, 0.3333, 0.2274], ["Si", 0.3333, 0.6667, 0.2274], ["Si", 0.3333, 0.1667, 0.2274], ["Si", 0.5, 0.5, 0.2274], ["Si", 0.6667, 0.8333, 0.2274], ["Si", 0.5, 1.0, 0.2274], ["Si", 0.6667, 0.3333, 0.2274], ["Si", 0.8333, 0.6667, 0.2274], ["Si", 0.8333, 0.1667, 0.2274], ["C", 0.1667, 0.6667, 0.2416], ["C", 0.3333, 0.0, 0.2416], ["C", 0.1667, 0.1667, 0.2416], ["C", 0.3333, 0.5, 0.2416], ["C", 0.5, 0.8333, 0.2416], ["C", 0.5, 0.3333, 0.2416], ["C", 0.6667, 0.6667, 0.2416], ["C", 0.8333, 0.0, 0.2416], ["C", 0.6667, 0.1667, 0.2416], ["C", 0.8333, 0.5, 0.2416], ["C", 0.0, 0.8333, 0.2416], ["C", 0.0, 0.3333, 0.2416], ["H", 0.1667, 0.6667, 0.2658], ["H", 0.3333, 0.0, 0.2658], ["H", 0.1667, 0.1667, 0.2658], ["H", 0.3333, 0.5, 0.2658], ["H", 0.5, 0.8333, 0.2658], ["H", 0.5, 0.3333, 0.2658], ["H", 0.6667, 0.6667, 0.2658], ["H", 0.8333, 0.0, 0.2658], ["H", 0.6667, 0.1667, 0.2658], ["H", 0.8333, 0.5, 0.2658], ["H", 0.0, 0.8333, 0.2658], ["H", 0.0, 0.3333, 0.2658], ["O", 0.3514, 0.193, 0.9627], ["O", 0.8184, 0.5425, 0.9095], ["O", 0.6703, 0.7699, 0.9105], ["Hf", 0.8099, 0.7695, 0.7523], ["Sn", 0.9958, 0.8232, 0.6815], ["Sn", 0.4869, 0.1472, 0.7494], ["O", 0.7171, 0.7676, 0.794], ["O", 0.4292, 0.7013, 0.7705], ["Hf", 0.8008, 0.1029, 0.8716], ["Hf", 0.1434, 0.1774, 0.8882], ["Sn", 0.9952, 0.348, 0.6788], ["O", 0.2511, 0.0153, 0.7468], ["O", 0.3406, 0.6759, 0.9621], ["O", 0.9374, 0.0765, 0.9059], ["O", 0.1413, 0.1212, 0.7972], ["O", 0.6504, 0.2152, 0.7822], ["O", 0.532, 0.2064, 0.911], ["O", 0.3231, 0.6681, 0.6525], ["O", 0.3552, 0.8786, 0.8836], ["Hf", 0.5675, 0.0535, 0.8136], ["Hf", 0.5145, 0.6718, 0.8109], ["O", 0.1385, 0.3893, 0.8916], ["O", 0.3319, 0.181, 0.655], ["Hf", 0.3443, 0.2584, 0.8097], ["Hf", 0.7589, 0.6765, 0.8784], ["Hf", 0.2261, 0.6972, 0.6885], ["O", 0.1863, 0.2216, 0.7179], ["O", 0.6757, 0.8461, 0.9642], ["O", 0.4057, 0.4659, 0.8014], ["O", 0.6576, 0.3276, 0.9627], ["O", 0.1242, 0.6144, 0.7594], ["O", 0.319, 0.5805, 0.8456], ["Hf", 0.2854, 0.7495, 0.849], ["Sn", 0.4263, 0.0865, 0.8756], ["Hf", 0.18, 0.5051, 0.9318], ["O", 0.1539, 0.3262, 0.657], ["O", 0.4782, 0.4888, 0.7124], ["O", 0.669, 0.7953, 0.7247], ["Hf", 0.8689, 0.3076, 0.7925], ["O", 0.1648, 0.3607, 0.9625], ["Hf", 0.117, 0.3874, 0.843], ["O", 0.0044, 0.0085, 0.965], ["O", 0.0106, 0.1557, 0.8496], ["O", 0.0228, 0.5164, 0.6536], ["O", 0.9277, 0.3297, 0.7515], ["O", 0.0891, 0.6057, 0.9071], ["O", 0.4393, 0.9591, 0.774], ["O", 0.8161, 0.5516, 0.8515], ["O", 0.199, 0.8042, 0.8141], ["O", 0.0735, 0.579, 0.8468], ["O", 0.3192, 0.3253, 0.912], ["Hf", 0.9704, 0.6724, 0.8176], ["O", 0.9705, 0.9016, 0.7202], ["O", 0.0028, 0.7882, 0.7762], ["O", 0.895, 0.315, 0.8477], ["O", 0.7624, 0.9174, 0.8539], ["O", 0.4837, 0.4917, 0.6553], ["O", 0.2309, 0.0612, 0.8811], ["O", 0.5185, 0.9916, 0.961], ["Hf", 0.8595, 0.9051, 0.9334], ["O", 0.1538, 0.8236, 0.9614], ["O", 0.0152, 0.5164, 0.9617], ["O", 0.0881, 0.3783, 0.8], ["O", 0.6569, 0.332, 0.654], ["Sn", 0.1037, 0.076, 0.7503], ["Hf", 0.5067, 0.848, 0.7373], ["O", 0.6615, 0.8187, 0.6569], ["O", 0.8769, 0.499, 0.79], ["O", 0.2821, 0.3214, 0.8524], ["Sn", 0.6355, 0.1851, 0.6844], ["Sn", 0.9882, 0.6796, 0.9357], ["O", 0.0087, 0.9875, 0.6566], ["O", 0.5766, 0.4952, 0.8979], ["O", 0.5999, 0.0668, 0.7233], ["O", 0.945, 0.8151, 0.9076], ["Hf", 0.5245, 0.8142, 0.9314], ["O", 0.0342, 0.6838, 0.7053], ["O", 0.3124, 0.8332, 0.7248], ["O", 0.8309, 0.674, 0.6567], ["O", 0.8376, 0.2831, 0.9042], ["O", 0.907, 0.9915, 0.7684], ["O", 0.4902, 0.2274, 0.7074], ["O", 0.4268, 0.1372, 0.8302], ["O", 0.8286, 0.3484, 0.701], ["Hf", 0.2113, 0.8258, 0.7665], ["O", 0.5126, 0.5076, 0.9638], ["O", 0.9295, 0.8197, 0.8371], ["O", 0.4742, 0.8391, 0.8252], ["O", 0.7843, 0.5835, 0.7379], ["Hf", 0.8985, 0.9732, 0.817], ["O", 0.6471, 0.004, 0.9099], ["Sn", 0.5644, 0.6617, 0.6872], ["Hf", 0.4945, 0.3538, 0.935], ["Hf", 0.4083, 0.5011, 0.8799], ["O", 0.4207, 0.7125, 0.7028], ["O", 0.1652, 0.8245, 0.6564], ["Hf", 0.6877, 0.1794, 0.9356], ["O", 0.7748, 0.0893, 0.8102], ["O", 0.8288, 0.1788, 0.6565], ["O", 0.5126, 0.0134, 0.657], ["O", 0.3751, 0.6326, 0.9085], ["O", 0.8415, 0.6968, 0.9631], ["O", 0.5812, 0.6253, 0.8515], ["O", 0.8293, 0.172, 0.9641], ["Hf", 0.3608, 0.3048, 0.6915], ["Hf", 0.9264, 0.5138, 0.7366], ["O", 0.4288, 0.2693, 0.7707], ["Sn", 0.2232, 0.4765, 0.757], ["Sn", 0.9058, 0.4652, 0.8794], ["O", 0.617, 0.1083, 0.858], ["O", 0.1279, 0.4955, 0.7076]]}, "structure_after_r2scan": {"lattice_angstrom": [[9.228, 5.328, 0.0], [-9.228, 5.328, 0.0], [0.0, 0.0, 44.295]], "sites_fractional": [["Si", 0.0025, 0.5033, 0.618], ["Si", 0.1667, 0.8322, 0.6185], ["Si", 0.0008, 0.9972, 0.6202], ["Si", 0.1639, 0.3297, 0.6199], ["Si", 0.3309, 0.6647, 0.6162], ["Si", 0.3321, 0.1685, 0.6195], ["Si", 0.4951, 0.4953, 0.6181], ["Si", 0.6638, 0.8296, 0.6196], ["Si", 0.4999, 0.0004, 0.6197], ["Si", 0.6646, 0.3326, 0.6183], ["Si", 0.8296, 0.6652, 0.6197], ["Si", 0.8294, 0.1651, 0.6189], ["C", 0.1655, 0.6677, 0.6032], ["C", 0.3325, 0.0003, 0.6058], ["C", 0.1642, 0.1651, 0.6052], ["C", 0.3293, 0.4955, 0.6043], ["C", 0.5, 0.8338, 0.6047], ["C", 0.4985, 0.3321, 0.6042], ["C", 0.6633, 0.6635, 0.605], ["C", 0.8326, 0.9987, 0.6064], ["C", 0.6653, 0.1656, 0.6045], ["C", 0.8332, 0.5005, 0.6054], ["C", 0.9985, 0.8309, 0.6051], ["C", 0.9982, 0.3321, 0.6055], ["Si", 0.1661, 0.6672, 0.5612], ["Si", 0.3332, 0.0001, 0.5624], ["Si", 0.1661, 0.1665, 0.5623], ["Si", 0.3323, 0.4983, 0.5617], ["Si", 0.5005, 0.834, 0.562], ["Si", 0.4995, 0.333, 0.5618], ["Si", 0.666, 0.6659, 0.5621], ["Si", 0.8332, 0.9998, 0.5626], ["Si", 0.6663, 0.1662, 0.5619], ["Si", 0.8333, 0.5004, 0.5622], ["Si", 0.9997, 0.8328, 0.5622], ["Si", 0.9998, 0.3329, 0.5622], ["C", 0.1667, 0.5, 0.5477], ["C", 0.3333, 0.8333, 0.5477], ["C", 0.1667, 1.0, 0.5477], ["C", 0.3333, 0.3333, 0.5477], ["C", 0.5, 0.6667, 0.5477], ["C", 0.5, 0.1667, 0.5477], ["C", 0.6667, 0.5, 0.5477], ["C", 0.8333, 0.8333, 0.5477], ["C", 0.6667, 1.0, 0.5477], ["C", 0.8333, 0.3333, 0.5477], ["C", 0.0, 0.6667, 0.5477], ["C", 0.0, 0.1667, 0.5477], ["Si", 0.1667, 0.5, 0.505], ["Si", 0.3333, 0.8333, 0.505], ["Si", 0.1667, 1.0, 0.505], ["Si", 0.3333, 0.3333, 0.505], ["Si", 0.5, 0.6667, 0.505], ["Si", 0.5, 0.1667, 0.505], ["Si", 0.6667, 0.5, 0.505], ["Si", 0.8333, 0.8333, 0.505], ["Si", 0.6667, 1.0, 0.505], ["Si", 0.8333, 0.3333, 0.505], ["Si", 0.0, 0.6667, 0.505], ["Si", 0.0, 0.1667, 0.505], ["C", 0.1667, 0.6667, 0.4907], ["C", 0.3333, 0.0, 0.4907], ["C", 0.1667, 0.1667, 0.4907], ["C", 0.3333, 0.5, 0.4907], ["C", 0.5, 0.8333, 0.4907], ["C", 0.5, 0.3333, 0.4907], ["C", 0.6667, 0.6667, 0.4907], ["C", 0.8333, 0.0, 0.4907], ["C", 0.6667, 0.1667, 0.4907], ["C", 0.8333, 0.5, 0.4907], ["C", 0.0, 0.8333, 0.4907], ["C", 0.0, 0.3333, 0.4907], ["Si", 0.1667, 0.6667, 0.4481], ["Si", 0.3333, 0.0, 0.4481], ["Si", 0.1667, 0.1667, 0.4481], ["Si", 0.3333, 0.5, 0.4481], ["Si", 0.5, 0.8333, 0.4481], ["Si", 0.5, 0.3333, 0.4481], ["Si", 0.6667, 0.6667, 0.4481], ["Si", 0.8333, 0.0, 0.4481], ["Si", 0.6667, 0.1667, 0.4481], ["Si", 0.8333, 0.5, 0.4481], ["Si", 0.0, 0.8333, 0.4481], ["Si", 0.0, 0.3333, 0.4481], ["C", 1.0, 0.5, 0.4341], ["C", 0.1667, 0.8333, 0.4341], ["C", 0.0, 0.0, 0.4341], ["C", 0.1667, 0.3333, 0.4341], ["C", 0.3333, 0.6667, 0.4341], ["C", 0.3333, 0.1667, 0.4341], ["C", 0.5, 0.5, 0.4341], ["C", 0.6667, 0.8333, 0.4341], ["C", 0.5, 1.0, 0.4341], ["C", 0.6667, 0.3333, 0.4341], ["C", 0.8333, 0.6667, 0.4341], ["C", 0.8333, 0.1667, 0.4341], ["Si", 1.0, 0.5, 0.3913], ["Si", 0.1667, 0.8333, 0.3913], ["Si", 0.0, 0.0, 0.3913], ["Si", 0.1667, 0.3333, 0.3913], ["Si", 0.3333, 0.6667, 0.3913], ["Si", 0.3333, 0.1667, 0.3913], ["Si", 0.5, 0.5, 0.3913], ["Si", 0.6667, 0.8333, 0.3913], ["Si", 0.5, 1.0, 0.3913], ["Si", 0.6667, 0.3333, 0.3913], ["Si", 0.8333, 0.6667, 0.3913], ["Si", 0.8333, 0.1667, 0.3913], ["C", 0.1667, 0.6667, 0.3771], ["C", 0.3333, 0.0, 0.3771], ["C", 0.1667, 0.1667, 0.3771], ["C", 0.3333, 0.5, 0.3771], ["C", 0.5, 0.8333, 0.3771], ["C", 0.5, 0.3333, 0.3771], ["C", 0.6667, 0.6667, 0.3771], ["C", 0.8333, 0.0, 0.3771], ["C", 0.6667, 0.1667, 0.3771], ["C", 0.8333, 0.5, 0.3771], ["C", 0.0, 0.8333, 0.3771], ["C", 0.0, 0.3333, 0.3771], ["H", 0.1667, 0.6667, 0.3529], ["H", 0.3333, 0.0, 0.3529], ["H", 0.1667, 0.1667, 0.3529], ["H", 0.3333, 0.5, 0.3529], ["H", 0.5, 0.8333, 0.3529], ["H", 0.5, 0.3333, 0.3529], ["H", 0.6667, 0.6667, 0.3529], ["H", 0.8333, 0.0, 0.3529], ["H", 0.6667, 0.1667, 0.3529], ["H", 0.8333, 0.5, 0.3529], ["H", 0.0, 0.8333, 0.3529], ["H", 0.0, 0.3333, 0.3529], ["Si", 0.0029, 0.5004, 0.9995], ["Si", 0.1643, 0.8312, 0.9981], ["Si", 0.0036, 0.0028, 0.0011], ["Si", 0.1672, 0.3355, 0.9993], ["Si", 0.3343, 0.6666, 0.9998], ["Si", 0.3348, 0.1682, 0.9991], ["Si", 0.5022, 0.5005, 0.0001], ["Si", 0.6697, 0.8353, 0.0016], ["Si", 0.5019, 0.997, 0.9983], ["Si", 0.6651, 0.3315, 0.0001], ["Si", 0.835, 0.6721, 0.0], ["Si", 0.8348, 0.1677, 0.0005], ["C", 0.1681, 0.6671, 0.0136], ["C", 0.334, 0.9984, 0.0119], ["C", 0.1695, 0.17, 0.0138], ["C", 0.3349, 0.5009, 0.0137], ["C", 0.5006, 0.8325, 0.0139], ["C", 0.5013, 0.3338, 0.0145], ["C", 0.6679, 0.6678, 0.0143], ["C", 0.8353, 0.0017, 0.0148], ["C", 0.6658, 0.1654, 0.0139], ["C", 0.8344, 0.5014, 0.0124], ["C", 0.0022, 0.8347, 0.0146], ["C", 0.0008, 0.3343, 0.0141], ["Si", 0.167, 0.6668, 0.0564], ["Si", 0.3334, 0.9994, 0.0558], ["Si", 0.1675, 0.1677, 0.0565], ["Si", 0.3335, 0.5, 0.0565], ["Si", 0.4997, 0.8331, 0.0567], ["Si", 0.5001, 0.3332, 0.0568], ["Si", 0.6669, 0.6667, 0.0569], ["Si", 0.8337, 0.0004, 0.0571], ["Si", 0.6659, 0.1661, 0.0566], ["Si", 0.8336, 0.5003, 0.0562], ["Si", 0.0007, 0.8335, 0.0568], ["Si", 0.0003, 0.3337, 0.0567], ["C", 0.1667, 0.5, 0.0709], ["C", 0.3333, 0.8333, 0.0709], ["C", 0.1667, 1.0, 0.0709], ["C", 0.3333, 0.3333, 0.0709], ["C", 0.5, 0.6667, 0.0709], ["C", 0.5, 0.1667, 0.0709], ["C", 0.6667, 0.5, 0.0709], ["C", 0.8333, 0.8333, 0.0709], ["C", 0.6667, 1.0, 0.0709], ["C", 0.8333, 0.3333, 0.0709], ["C", 0.0, 0.6667, 0.0709], ["C", 0.0, 0.1667, 0.0709], ["Si", 0.1667, 0.5, 0.1137], ["Si", 0.3333, 0.8333, 0.1137], ["Si", 0.1667, 1.0, 0.1137], ["Si", 0.3333, 0.3333, 0.1137], ["Si", 0.5, 0.6667, 0.1137], ["Si", 0.5, 0.1667, 0.1137], ["Si", 0.6667, 0.5, 0.1137], ["Si", 0.8333, 0.8333, 0.1137], ["Si", 0.6667, 1.0, 0.1137], ["Si", 0.8333, 0.3333, 0.1137], ["Si", 0.0, 0.6667, 0.1137], ["Si", 0.0, 0.1667, 0.1137], ["C", 0.1667, 0.6667, 0.1279], ["C", 0.3333, 0.0, 0.1279], ["C", 0.1667, 0.1667, 0.1279], ["C", 0.3333, 0.5, 0.1279], ["C", 0.5, 0.8333, 0.1279], ["C", 0.5, 0.3333, 0.1279], ["C", 0.6667, 0.6667, 0.1279], ["C", 0.8333, 0.0, 0.1279], ["C", 0.6667, 0.1667, 0.1279], ["C", 0.8333, 0.5, 0.1279], ["C", 0.0, 0.8333, 0.1279], ["C", 0.0, 0.3333, 0.1279], ["Si", 0.1667, 0.6667, 0.1705], ["Si", 0.3333, 0.0, 0.1705], ["Si", 0.1667, 0.1667, 0.1705], ["Si", 0.3333, 0.5, 0.1705], ["Si", 0.5, 0.8333, 0.1705], ["Si", 0.5, 0.3333, 0.1705], ["Si", 0.6667, 0.6667, 0.1705], ["Si", 0.8333, 0.0, 0.1705], ["Si", 0.6667, 0.1667, 0.1705], ["Si", 0.8333, 0.5, 0.1705], ["Si", 0.0, 0.8333, 0.1705], ["Si", 0.0, 0.3333, 0.1705], ["C", 1.0, 0.5, 0.1846], ["C", 0.1667, 0.8333, 0.1846], ["C", 0.0, 0.0, 0.1846], ["C", 0.1667, 0.3333, 0.1846], ["C", 0.3333, 0.6667, 0.1846], ["C", 0.3333, 0.1667, 0.1846], ["C", 0.5, 0.5, 0.1846], ["C", 0.6667, 0.8333, 0.1846], ["C", 0.5, 1.0, 0.1846], ["C", 0.6667, 0.3333, 0.1846], ["C", 0.8333, 0.6667, 0.1846], ["C", 0.8333, 0.1667, 0.1846], ["Si", 1.0, 0.5, 0.2274], ["Si", 0.1667, 0.8333, 0.2274], ["Si", 0.0, 0.0, 0.2274], ["Si", 0.1667, 0.3333, 0.2274], ["Si", 0.3333, 0.6667, 0.2274], ["Si", 0.3333, 0.1667, 0.2274], ["Si", 0.5, 0.5, 0.2274], ["Si", 0.6667, 0.8333, 0.2274], ["Si", 0.5, 1.0, 0.2274], ["Si", 0.6667, 0.3333, 0.2274], ["Si", 0.8333, 0.6667, 0.2274], ["Si", 0.8333, 0.1667, 0.2274], ["C", 0.1667, 0.6667, 0.2416], ["C", 0.3333, 0.0, 0.2416], ["C", 0.1667, 0.1667, 0.2416], ["C", 0.3333, 0.5, 0.2416], ["C", 0.5, 0.8333, 0.2416], ["C", 0.5, 0.3333, 0.2416], ["C", 0.6667, 0.6667, 0.2416], ["C", 0.8333, 0.0, 0.2416], ["C", 0.6667, 0.1667, 0.2416], ["C", 0.8333, 0.5, 0.2416], ["C", 0.0, 0.8333, 0.2416], ["C", 0.0, 0.3333, 0.2416], ["H", 0.1667, 0.6667, 0.2658], ["H", 0.3333, 0.0, 0.2658], ["H", 0.1667, 0.1667, 0.2658], ["H", 0.3333, 0.5, 0.2658], ["H", 0.5, 0.8333, 0.2658], ["H", 0.5, 0.3333, 0.2658], ["H", 0.6667, 0.6667, 0.2658], ["H", 0.8333, 0.0, 0.2658], ["H", 0.6667, 0.1667, 0.2658], ["H", 0.8333, 0.5, 0.2658], ["H", 0.0, 0.8333, 0.2658], ["H", 0.0, 0.3333, 0.2658], ["O", 0.345, 0.182, 0.9628], ["O", 0.8156, 0.5245, 0.9098], ["O", 0.6688, 0.7561, 0.9099], ["Hf", 0.8031, 0.7672, 0.7511], ["Sn", 0.9923, 0.821, 0.6806], ["Sn", 0.4813, 0.1336, 0.7474], ["O", 0.7012, 0.7561, 0.7914], ["O", 0.3771, 0.6414, 0.7648], ["Hf", 0.7973, 0.0875, 0.8717], ["Hf", 0.1415, 0.1627, 0.8878], ["Sn", 0.9926, 0.3411, 0.6792], ["O", 0.2427, 0.0107, 0.7441], ["O", 0.3386, 0.6685, 0.9617], ["O", 0.9355, 0.0591, 0.905], ["O", 0.1403, 0.107, 0.7972], ["O", 0.6555, 0.1973, 0.7787], ["O", 0.5277, 0.1932, 0.9103], ["O", 0.322, 0.6594, 0.6521], ["O", 0.3527, 0.8631, 0.88], ["Hf", 0.5655, 0.0383, 0.8118], ["Hf", 0.5065, 0.6463, 0.8113], ["O", 0.1374, 0.3806, 0.8893], ["O", 0.3318, 0.1852, 0.656], ["Hf", 0.343, 0.2418, 0.8098], ["Hf", 0.7507, 0.6523, 0.8805], ["Hf", 0.2212, 0.6915, 0.6862], ["O", 0.1948, 0.2712, 0.7296], ["O", 0.6752, 0.8382, 0.9639], ["O", 0.4044, 0.4458, 0.8002], ["O", 0.6526, 0.317, 0.9624], ["O", 0.1064, 0.6026, 0.7586], ["O", 0.3187, 0.5679, 0.8443], ["Hf", 0.2824, 0.7364, 0.8455], ["Sn", 0.4272, 0.0731, 0.8748], ["Hf", 0.1807, 0.4969, 0.9324], ["O", 0.1541, 0.3217, 0.6584], ["O", 0.4772, 0.495, 0.7118], ["O", 0.6589, 0.7908, 0.725], ["Hf", 0.868, 0.293, 0.7918], ["O", 0.1655, 0.3547, 0.9626], ["Hf", 0.1168, 0.373, 0.8419], ["O", 0.0006, 0.0029, 0.9647], ["O", 0.0071, 0.1412, 0.8487], ["O", 0.0252, 0.5137, 0.6554], ["O", 0.9548, 0.3269, 0.751], ["O", 0.0869, 0.5938, 0.9069], ["O", 0.4286, 0.9434, 0.7725], ["O", 0.8157, 0.5371, 0.8515], ["O", 0.189, 0.7897, 0.8117], ["O", 0.0723, 0.5675, 0.8457], ["O", 0.3122, 0.3129, 0.9118], ["Hf", 0.9621, 0.6565, 0.8165], ["O", 0.9685, 0.9036, 0.7194], ["O", 0.9888, 0.7708, 0.7746], ["O", 0.8964, 0.3038, 0.8442], ["O", 0.7522, 0.9053, 0.8519], ["O", 0.482, 0.4871, 0.6558], ["O", 0.2322, 0.0497, 0.8802], ["O", 0.5199, 0.9864, 0.9609], ["Hf", 0.858, 0.8894, 0.934], ["O", 0.15, 0.8164, 0.9612], ["O", 0.0147, 0.5088, 0.9616], ["O", 0.1056, 0.3776, 0.797], ["O", 0.6612, 0.3326, 0.6548], ["Sn", 0.1004, 0.0768, 0.7509], ["Hf", 0.4901, 0.8285, 0.7375], ["O", 0.6652, 0.8237, 0.6566], ["O", 0.866, 0.4788, 0.789], ["O", 0.2796, 0.3064, 0.8517], ["Sn", 0.6304, 0.1782, 0.6831], ["Sn", 0.9863, 0.6666, 0.9362], ["O", 0.0102, 0.9886, 0.6571], ["O", 0.57, 0.4775, 0.8977], ["O", 0.5847, 0.0499, 0.7212], ["O", 0.941, 0.797, 0.9072], ["Hf", 0.5237, 0.8023, 0.9316], ["O", 0.0247, 0.6753, 0.7057], ["O", 0.2975, 0.8161, 0.7245], ["O", 0.8257, 0.6715, 0.6572], ["O", 0.8335, 0.2687, 0.9021], ["O", 0.9037, 0.9846, 0.7686], ["O", 0.4877, 0.2292, 0.7072], ["O", 0.4273, 0.1207, 0.8291], ["O", 0.8256, 0.3391, 0.7033], ["Hf", 0.197, 0.8172, 0.7644], ["O", 0.5099, 0.4977, 0.9633], ["O", 0.9217, 0.8041, 0.8348], ["O", 0.4678, 0.8207, 0.8199], ["O", 0.7695, 0.5754, 0.7375], ["Hf", 0.8934, 0.9612, 0.817], ["O", 0.646, 0.9919, 0.9098], ["Sn", 0.5626, 0.6646, 0.685], ["Hf", 0.4874, 0.3383, 0.9362], ["Hf", 0.4028, 0.4867, 0.8799], ["O", 0.4214, 0.7193, 0.7001], ["O", 0.1626, 0.8207, 0.6569], ["Hf", 0.6849, 0.1691, 0.9358], ["O", 0.7732, 0.0782, 0.8085], ["O", 0.8243, 0.1764, 0.6573], ["O", 0.5061, 0.0085, 0.6568], ["O", 0.375, 0.6197, 0.9085], ["O", 0.8405, 0.6902, 0.9627], ["O", 0.578, 0.6075, 0.8505], ["O", 0.8291, 0.1699, 0.9639], ["Hf", 0.3613, 0.3133, 0.6913], ["Hf", 0.9087, 0.5089, 0.7355], ["O", 0.4334, 0.2526, 0.7718], ["Sn", 0.1828, 0.4577, 0.7535], ["Sn", 0.9091, 0.4541, 0.8791], ["O", 0.6148, 0.0909, 0.8563], ["O", 0.1411, 0.4897, 0.7079]]}, "definitions": "The barrier for holes is the channel's valence edge less the insulator's, and that for electrons is the insulator's conduction edge less the channel's. By our own rule, the glass's valence edge passes over one filled level for every 20 anions, which in oxides usually puts it 0.2 to 0.7 eV under the highest, and with nitrogen can put it further. Its conduction edge passes over up to as many empty levels that are spread over fewer than ten atoms.", "run_times": ["r²SCAN and HSE06 on the channel's crystal (8 atoms): 8 s on 16 vCPUs (Intel Xeon).", "melt, quench and vibrations of the glass with PET-MAD, 6 runs (102 atoms): 1,607 to 2,035 s each on 4 vCPUs (AMD EPYC).", "r²SCAN relaxation of the glass in the DFT code, 6 runs (102 atoms): 215 to 489 s each on 16 vCPUs (AMD EPYC, Intel Xeon).", "levels of the glass in the DFT code, once with HSE06 and twice with dielectric-dependent PBE0, 6 runs (102 atoms): 404 to 1,233 s each on 16 vCPUs (AMD EPYC, Intel Xeon).", "melt and quench of the insulator on the channel with PET-MAD, 10 runs (279 atoms): 1,294 to 2,071 s each on 16 vCPUs (AMD EPYC).", "r²SCAN relaxation of the stack in the DFT code, 10 runs (375 atoms): 292 to 770 s each on 16 vCPUs (AMD EPYC, Intel Xeon)."]}